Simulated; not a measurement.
{"material": "amorphous Hf₅₅Zr₄₅ oxide", "nominal_atomic_percent": {"Hf": 18.33, "O": 66.67, "Zr": 15.0}, "how_its_cells_were_made": "The learned potential PET-MAD-S 1.6 cooled 6 melts of about 100 atoms (starting temperature 4200 to 4400 K) at 93 to 98 K/ps, with its pressure corrected to DFT's, to 45% of their starting temperature, and then to 300 K in a few ps. VASP, in r²SCAN+rVV10 without spin, then relaxed each glass's atoms and volume at 0 K. Springs kept the hot anions from pairing. So fast a quench leaves more disorder than a real glass has, and the composition may really crystallise or unmix.", "cell": "Number 3 of 6. One cell's values scatter about the glass's.", "atoms_in_the_cell": {"Hf": 19, "O": 68, "Zr": 15}, "structure": {"method": "A learned potential's quench, last relaxed in r²SCAN+rVV10 by our DFT code.", "cubic_cell_side_angstrom": 10.795, "positions_angstrom": {"Hf": [[0.57, 0.93, 9.13], [9.62, 0.75, 5.79], [3.95, 3.77, 4.69], [10.63, 9.28, 3.44], [8.79, 9.81, 0.72], [2.17, 10.62, 1.5], [3.36, 6.13, 7.49], [6.08, 6.88, 9.49], [3.28, 9.6, 9.51], [7.5, 1.72, 3.21], [2.79, 6.73, 10.72], [10.2, 1.77, 1.29], [6.41, 2.43, 6.34], [5.49, 1.13, 0.17], [4.17, 3.81, 9.69], [10.17, 6.76, 5.46], [5.32, 8.65, 1.39], [8.59, 6.47, 2.36], [8.69, 4.95, 7.8]], "O": [[4.56, 8.16, 10.25], [6.42, 0.12, 3.77], [5.4, 4.7, 0.37], [4.49, 6.12, 4.24], [2.43, 4.48, 8.56], [2.96, 7.47, 6.03], [5.33, 6.53, 7.37], [7.2, 4.78, 2.39], [4.23, 5.87, 9.42], [0.76, 6.39, 10.39], [1.77, 1.86, 7.77], [10.73, 10.41, 1.62], [0.41, 3.84, 1.77], [9.35, 8.61, 9.98], [9.74, 0.54, 10.29], [4.71, 9.08, 3.27], [2.1, 0.29, 10.31], [0.31, 10.16, 5.43], [0.7, 2.53, 10.41], [7.86, 3.29, 7.6], [0.11, 2.37, 5.48], [6.88, 7.05, 3.54], [0.03, 7.5, 7.26], [7.16, 0.09, 10.34], [7.53, 5.44, 9.33], [5.27, 0.5, 6.23], [4.65, 0.36, 9.11], [0.94, 7.74, 4.6], [8.2, 6.15, 6.25], [9.09, 10.64, 3.89], [9.11, 5.4, 0.74], [6.44, 2.33, 1.58], [1.26, 1.53, 2.13], [3.78, 2.36, 0.17], [4.25, 3.98, 2.68], [2.72, 4.69, 6.12], [6.11, 8.51, 5.65], [8.45, 0.82, 1.66], [4.67, 2.9, 7.86], [5.76, 4.38, 5.77], [6.78, 8.46, 8.64], [9.55, 8.21, 1.94], [9.36, 2.68, 3.0], [3.18, 9.97, 7.52], [3.83, 7.07, 1.76], [9.85, 5.62, 3.64], [7.06, 0.94, 7.71], [1.86, 9.09, 2.76], [8.16, 9.97, 6.14], [2.03, 3.77, 3.74], [8.04, 1.99, 5.24], [3.0, 9.79, 4.99], [4.26, 10.27, 0.75], [3.33, 1.96, 5.45], [7.14, 9.29, 1.89], [10.68, 4.85, 5.91], [0.85, 9.8, 8.39], [5.57, 2.36, 4.37], [3.55, 1.08, 2.59], [10.47, 4.41, 8.52], [9.14, 8.08, 4.38], [9.77, 1.21, 7.8], [6.37, 2.67, 9.86], [2.57, 4.72, 0.43], [1.93, 8.65, 0.06], [6.49, 6.99, 0.78], [9.0, 3.01, 10.62], [2.47, 7.58, 8.65]], "Zr": [[5.34, 5.62, 2.29], [7.34, 4.05, 0.47], [6.54, 9.83, 7.24], [2.54, 3.14, 1.78], [1.64, 9.03, 6.5], [3.69, 1.19, 7.37], [4.4, 0.4, 4.24], [8.16, 1.56, 9.22], [0.04, 4.5, 10.68], [0.25, 8.06, 9.29], [0.0, 3.76, 3.95], [6.2, 6.38, 5.53], [3.14, 7.98, 4.01], [7.39, 9.18, 4.15], [1.16, 3.72, 7.1]]}}, "density": {"method": "The volume that VASP's r²SCAN+rVV10 gave after the learned potential's quench.", "known_error": "It was 4% from the measured density (root mean square) in 45 oxide glasses and dense films.", "g_per_cm3": 7.72}, "thermal_conductivity": {"method": "Calculated by the harmonic theory of Allen and Feldman, in r²SCAN+rVV10 without spin, by our plane-wave PAW DFT code. That relaxed the cell's atoms again at its volume, to 0.003 eV/Å, and found its force constants by perturbation theory, at 500 eV and Γ. They were interpolated to 4×4×4 wavevectors, with the long-ranged forces of the Born charges. A mode's diffusivity sums its couplings to the others by the heat flux, and we gave that sum's delta function a Gaussian's standard deviation of 1.1 meV, which is four spacings of the lower half of the modes. The modes have Bose–Einstein statistics, and the structure is frozen at every temperature. Anharmonicity, the long free paths of sound waves, any electrons' heat and a film's interfaces are left out.", "known_error": "It usually reads low, and it failed its check on films. For about 55 bulk oxide glasses at room temperature, it gave a median 0.8 of the measured value, and 0.65 to 1.1 for eight in ten. About a quarter of those were measured as diffusivities, which we multiplied by our own heat capacities. For 19 oxide and nitride films the median was 0.8 too, but that range was 0.5 to 1.6, and it predicted the changes between one laboratory's films no better than assuming none. In–Zn and In–Ga–Zn oxides read 0.45 to 0.75, and no oxide of Hf or Zr could be checked. Other temperatures are nearly unchecked, and the cold values can be much lower still, as Si₃N₄'s was at 100 K.", "at_300_k_w_per_m_k": 0.895, "along_x_y_and_z_at_300_k_w_per_m_k": [0.842, 0.895, 0.949], "by_temperature_w_per_m_k": {"100 K": 0.42, "150 K": 0.598, "200 K": 0.731, "250 K": 0.827, "300 K": 0.895, "400 K": 0.98, "500 K": 1.03, "600 K": 1.06}}, "dielectric_response": {"method": "Perturbation theory in r²SCAN+rVV10 by our DFT code, on a shifted 2×2×2 mesh, with the ions' part from the harmonic modes at Γ. One soft mode can dominate that part in a cell.", "known_error": "These weren't themselves checked against measurements. In 356 oxide cells both constants were a median 2% above those of a method in VASP, whose static constant erred by about 25% against measured oxides. That one was 1.6 to 1.8 times too high for five of nine films with much La or Zr, and only 0.4 to 0.6 of the four highest measured constants, those of Nb₂O₅, SrTa₂O₆, LaLuO₃ and a bismuth borate.", "electronic_dielectric_constant": 4.58, "static_dielectric_constant": 23.3, "mean_born_charges_e": {"Hf": 5.05, "O": -2.55, "Zr": 5.17}}, "run_times": ["r²SCAN+rVV10 relaxation, perturbation theory with a field and Allen–Feldman sums in our DFT code (102 atoms): 628 s on 16 vCPUs (AMD EPYC)."]}